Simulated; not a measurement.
{"formula": "Ac(CN2)I", "space_group": "P2_1/m", "property": "relaxed structure and formation energy", "method": {"name": "r²SCAN", "program": "dft", "known_error": "On compounds other than oxides and halides in our tests, it missed measured formation enthalpies by 0.06 eV per atom and volumes by 1.6% on average."}, "notes": ["A learned potential took the relaxation's first steps, and DFT finished it. No distortion of lower symmetry was looked for, except any that an order of spins or orbitals brings, so the crystal may be unstable against one.", "The values with spin–orbit coupling rest on a further run, with no atom moved. All the others leave it out.", "The hull is built from a list of measured and predicted phases of these elements, in the same method. Most of those were relaxed by a learned potential and then loosely by DFT, which in a few left the potential's cell as it was.", "A label such as N1 counts that element's sites, in the structure's order.", "Our list of phases has no other structure of this formula, so none was compared.", "Actinium has no stable isotope, so this crystal is radioactive.", "The gap in r²SCAN is typically 20 to 30% too narrow, by our tests.", "With spin–orbit coupling a gap in r²SCAN is usually too narrow, so it needn't be nearer the real one than the gap without."], "values": {"formation_energy_eV_per_atom": -1.174, "energy_above_hull_meV_per_atom": 1, "cohesive_energy_eV_per_atom": 5.57, "band_gap_eV": 3.23, "gap_is_direct": true, "least_direct_gap_eV": 3.23, "density_g_per_cm3": 6.47, "volume_Å3_per_atom": 20.22, "magnetic_order": "none", "formation_energy_with_spin_orbit_eV_per_atom": -1.165, "band_gap_with_spin_orbit_eV": 3.02, "least_direct_gap_with_spin_orbit_eV": 3.02, "dimensions_of_bonding": 3, "is_polar": false, "nearest_neighbours_Å": {"C–N": 1.22, "Ac–N": 2.68, "C–I": 3.4}, "neighbours": {"Ac": "5 N (1 at 2.68, 2 at 2.70 and 2 at 2.82 Å), 1 C at 3.15 Å and 4 I (1 at 3.40, 1 at 3.43 and 2 at 3.63 Å) [4 more C at 3.55 to 3.64 Å]", "C": "2 N at 1.22 and 1.24 Å (178° apart) and 1 Ac at 3.15 Å", "N1": "1 C at 1.24 Å and 3 Ac (1 at 2.68 and 2 at 2.82 Å)", "N2": "1 C at 1.22 Å and 2 Ac at 2.70 Å", "I": "2 C at 3.40 Å and 4 Ac (1 at 3.40, 1 at 3.43 and 2 at 3.63 Å)"}, "lowest_mixture_of_other_formulas": [{"formula": "Ac2(CN2)3", "space_group": "C2/m", "share_of_atoms": 0.733, "formation_energy_eV_per_atom": -0.928, "structure_is_by_analogy": true}, {"formula": "AcI3", "space_group": "P6_3/m", "share_of_atoms": 0.267, "formation_energy_eV_per_atom": -1.853, "structure_is_by_analogy": true}], "energy_above_that_mixture_meV_per_atom": 1}, "structure": {"cell": {"a": 5.594, "b": 4.311, "c": 8.482, "beta": 98.64}, "sites": [["Ac", "2e", 0.1809, 0.25, 0.2088], ["C", "2e", 0.347, 0.25, 0.87], ["N", "2e", 0.1307, 0.25, 0.889], ["N", "2e", 0.5606, 0.25, 0.8561], ["I", "2e", 0.7372, 0.25, 0.4429]], "relaxed_in": "r²SCAN", "before_relaxation": {"source": "a calculated one from the Alexandria database", "space_group": "P2_1/m", "cell": {"a": 5.613, "b": 4.308, "c": 8.518, "beta": 98.6}, "sites": [["Ac", "2e", 0.1807, 0.25, 0.2095], ["C", "2e", 0.3465, 0.25, 0.8685], ["N", "2e", 0.1302, 0.25, 0.8895], ["N", "2e", 0.5603, 0.25, 0.8526], ["I", "2e", 0.7377, 0.25, 0.4444]]}}, "notes_on_the_results": {"notes": ["Through its 5 N and 4 I, Ac shares faces with 2 Ac, edges with 6 Ac, and corners with 2 Ac. That count leaves out C.", "The formation energy is relative to fcc Ac, graphite, N₂ molecules and solid I₂.", "The relaxed crystal is itself among the listed phases, one from Alexandria.", "No moments survive from a start with parallel spins.", "The band gap is direct, at Γ."]}, "run_times": {"relaxation_and_ground_state": ["The learned potential PET-MAD, first guess at the structure, which DFT may not use (10 atoms): 10 s on 4 vCPUs (Intel Xeon).", "r²SCAN single point, 3 runs (10 atoms): from 13 s (36 k-points) to 41 s (210 k-points) on 4 vCPUs, summing to 77 s.", "r²SCAN relaxation (10 atoms, 48 k-points, 9 steps): 89 s on 4 vCPUs (Intel Xeon).", "r²SCAN single point with band energies (10 atoms, 48 k-points, bands at 117 k-points): 18 s on 16 vCPUs (Intel Xeon).", "r²SCAN single point with band energies (10 atoms, 48 k-points, bands at 28 k-points): 35 s on 4 vCPUs (Intel Xeon).", "r²SCAN+SOC single point with band energies, 2 runs (10 atoms, 36 k-points): 37 s (bands at 13 k-points) and 4.8 min (with a search for the band edges over many further k-points) on 16 vCPUs (Intel Xeon).", "Together these used 1.8 vCPU-hours."]}}